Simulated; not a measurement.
{"formula": "Sr2CuGa", "space_group": "P2_1/m", "property": "optical response and colour of a metal", "method": {"name": "r²SCAN", "program": "dft", "known_error": "In our tests on 21 metals, its reflectance near 633 nm missed the measured one by 4 percentage points in the median, but by 19 to 28 in copper, TiN and AuAl₂, and in an earlier test by 38 in VN."}, "notes": ["The spectrum is that of independent particles, without local fields or spin–orbit coupling. The free electrons' damping isn't calculated, but taken as 0.1 eV. The transitions between bands are smeared by 0.1 eV, and their lifetimes, which would smooth peaks and dips, are left out.", "A reflectance is a flat surface's at normal incidence, and the colour is that of its mirror reflection in daylight. They and ε are means over polarisations. The film is free-standing and has that mean ε, and the sunlight is AM1.5G. The sphere is far smaller than the wavelength, and a value for a range is a mean over photon energy. The dip is the lowest clear local minimum from 390 to 750 nm, and its place is only rough.", "r²SCAN puts the filled d bands of Cu too high, so any transitions from them begin too low, in a true metal by some tenths of an eV.", "The lowest plasmon is taken as the first energy at which ε₁ rises through zero with an ε₂ under 2, or under 5 if that zero is sharp. The strongest peak of energy loss can lie far higher. Over 8 eV ε₁ often grazes zero, so the plasmon can be many eV wide, and another zero could have counted. Its energy hasn't been tested against measurement."], "caution": "The crystal's structure or ground state is in some doubt; see the notes after the results.", "values": {"unscreened_plasma_energy_of_free_electrons_eV": 2.38, "least_unscreened_plasma_energy_over_polarisations_eV": 1.27, "polarisation_of_plasmon_and_onset": "in the direction in which the crystal conducts best", "lowest_plasmon_eV": 10.03, "interband_onset_eV": null, "reflectance_percent": {"450 nm": 41, "550 nm": 45, "633 nm": 57, "650 nm": 58}, "permittivity_at_633_nm": {"ε1": -3.9, "ε2": 11}, "dip_in_reflectance": {"wavelength_nm": 490, "reflectance_percent": 37}, "interband_ε2": {"0.5 eV": 61, "0.75 eV": 46, "1 eV": 23, "1.25 eV": 16, "1.5 eV": 13, "2 eV": 10, "3 eV": 8.5, "5 eV": 3.8}, "plasmonic_quality_−ε1/ε2_at_633_nm": 0.36, "colour_CIELAB": {"L*": 74, "a*": 9, "b*": 7, "C*": 12}, "sunlight_absorbed_by_an_opaque_piece_percent": 44, "daylight_through_a_10_nm_film_percent": 46, "width_of_hyperbolic_range_eV": 0.0, "absorption_of_a_small_sphere_in_water_um2_per_um3": {"400 to 700 nm": 29, "700 to 1350 nm": 7.1}, "mean_interband_ε2_from_800_to_2500_nm": 30}, "structure": {"cell": {"a": 5.871, "b": 4.558, "c": 9.031, "beta": 101.34}, "sites": [["Sr", "2e", 0.2206, 0.25, 0.4331], ["Sr", "2e", 0.7178, 0.25, 0.9207], ["Cu", "2e", 0.188, 0.25, 0.7715], ["Ga", "2e", 0.6854, 0.25, 0.269]], "relaxed_in": "r²SCAN", "starting_structure": "a guess, made by putting other elements into a known structure and scaling its cell"}, "ground_state": {"method": "r²SCAN", "program": "dft", "energy_above_hull_meV_per_atom": 37, "magnetic_order": "none"}, "notes_on_the_results": {"notes": ["The free electrons' plasma energy is 2.38 eV (3.6 along b, 1.6 at 47° from a and 1.3 at 36° from c). The plasmon is given for light polarised in the direction in which the crystal conducts best. That polarisation's ε₁ first rises through zero at 2.62 eV, but with an ε₂ of 5.1 that is too damped to count as a plasmon. The lowest zero that is sharp, or has little loss, is the plasmon at 10.03 eV.", "Up to 8 eV, the mean ε₂ of the transitions between bands has local peaks of 9.4 at 2.7 eV and 6.0 at 4.4 eV. For light polarised in the direction in which the crystal conducts best, the ε₂ of the transitions between bands is already over 1 at 0.3 eV, the lowest energy that is looked at, so no onset is given. A clear window, in which it stays under 1 just above the plasmon, is looked for only where the plasmon lies under 5 eV.", "At 633 nm, by axis, ε is −7.4 + 4.7i along b, −2.4 + 19i along a and −1.9 + 9.3i perpendicular to the ab plane. Depending on the polarisation, the reflectance runs from 44 to 71%, a contrast of 28 points by the unrounded values.", "Between 0.5 and 5 eV, a small sphere of it in water absorbs with its most prominent peak at 2.28 eV, where its cross-section for each volume is 35 μm² per μm³ and ε is −3.2 + 4.4i for the polarisation that absorbs most. By 5 eV that cross-section has risen further, to 125. The sphere's plasmon needs ε₁ near −3.5 and a small ε₂.", "From 0.3 eV, the lowest energy that is looked at, to 1.89 eV, ε₁ is negative for one polarisation and positive for another, and that is the widest of several such stretches. But to count as hyperbolic it has to be larger in size than ε₂ in both, and no such range is 0.05 eV wide. Within that stretch it comes nearest at 1.24 eV, where ε is −22 + 15i along b and 12 + 14i at 22° from a.", "The remaining notes are on the crystal's structure and ground state.", "Another structure of this formula, one from Alexandria in space group R3m, lies 19 meV per atom below the crystal."]}, "run_times": {"this_property": ["r²SCAN single point with independent-particle optics (8 atoms, 240 k-points, 120-point k-mesh for the optics, 139 bands, k·p interpolation between the k-points): 3.5 min on 4 vCPUs (Intel Xeon)."]}}